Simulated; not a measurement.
{"formula": "MgAg3Sn", "space_group": "Cmcm", "property": "relaxed structure and formation energy", "method": {"name": "r²SCAN", "program": "dft", "known_error": "On alloys and other crystals with few anions or none in our tests, it missed measured formation enthalpies by 0.05 eV per atom and volumes by 1.5% on average. Its competing phases and elements may have used any of our builds. Put on one zero, their energies agreed within 0.13 meV per atom in nine of ten, but about one magnetic run in fifty ended in another state."}, "notes": ["A learned potential took the relaxation's first steps, and DFT finished it. No distortion of lower symmetry was looked for, except any that an order of spins or orbitals brings, so the crystal may be unstable against one.", "The values with spin–orbit coupling rest on a further run, with no atom moved. All the others leave it out.", "The hull is built from a list of measured and predicted phases of these elements, in the same method. Most of those were relaxed by a learned potential and then loosely by DFT, which in a few left the potential's cell as it was.", "In our tests the cohesive energies of 22 transition metals missed by 0.4 eV per atom on average, and a compound carries its elements' errors in proportion.", "The states at the Fermi level are averaged over about 0.1 eV.", "A label such as Ag1 counts that element's sites, in the structure's order.", "The formation energy is relative to hcp Mg, fcc Ag and grey Sn.", "Our list of phases has no other structure of this formula, so none was compared.", "r²SCAN puts grey tin, the reference for Sn, about 0.1 eV per atom too far below white tin, the metal (against the real difference in Mehl et al., arXiv:2010.07168). So a metal's formation energy can be about 0.1 eV too high for each Sn atom, as our fit to measured intermetallics also finds, with a wide scatter. That changes its energy above the hull only where elemental Sn is a competing phase."], "values": {"formation_energy_eV_per_atom": -0.06, "energy_above_hull_meV_per_atom": 44, "cohesive_energy_eV_per_atom": 2.78, "band_gap_eV": 0.0, "states_at_fermi_level_per_eV_per_atom": 0.27, "unenhanced_sommerfeld_coefficient_mJ_per_K2_per_mol_of_atoms": 0.65, "density_g_per_cm3": 8.19, "volume_Å3_per_atom": 18.91, "magnetic_order": "none", "formation_energy_with_spin_orbit_eV_per_atom": -0.059, "band_gap_with_spin_orbit_eV": 0.0, "states_at_fermi_level_with_spin_orbit_per_eV_per_atom": 0.27, "dimensions_of_bonding": 3, "is_polar": false, "nearest_neighbours_Å": {"Ag–Ag": 2.88, "Mg–Ag": 2.92, "Ag–Sn": 2.96}, "neighbours": {"Mg": "8 Ag at 2.92 to 3.02 Å and 4 Sn at 3.05 Å [cuboctahedron]", "Ag1": "8 Ag (2 at 2.90, 2 at 2.95 and 4 at 3.05 Å), 2 Mg at 2.92 Å and 2 Sn at 2.99 Å [cuboctahedron]", "Ag2": "4 Sn (2 at 2.96 and 2 at 2.97 Å), 4 Mg (2 at 3.00 and 2 at 3.02 Å) and 4 Ag at 3.05 Å", "Ag3": "8 Ag (2 at 2.88, 2 at 2.90 and 4 at 3.05 Å), 2 Mg at 2.98 Å and 2 Sn at 3.01 Å [cuboctahedron]", "Sn": "8 Ag at 2.96 to 3.01 Å and 4 Mg at 3.05 Å [cuboctahedron]"}, "lowest_mixture_of_other_formulas": [{"formula": "MgAg3", "space_group": "Cmcm", "share_of_atoms": 0.8, "formation_energy_eV_per_atom": -0.13, "structure_is_by_analogy": true}, {"formula": "Sn", "share_of_atoms": 0.2}], "energy_above_that_mixture_meV_per_atom": 44}, "structure": {"cell": {"a": 4.283, "b": 20.369, "c": 4.336}, "sites": [["Mg", "4c", 0, 0.1468, 0.25], ["Ag", "4c", 0, 0.5492, 0.25], ["Ag", "4c", 0, 0.7498, 0.25], ["Ag", "4c", 0, 0.9534, 0.25], ["Sn", "4c", 0, 0.3498, 0.25]], "relaxed_in": "r²SCAN", "before_relaxation": {"source": "a calculated one from the Alexandria database", "space_group": "Cmcm", "cell": {"a": 4.364, "b": 20.34, "c": 4.384}, "sites": [["Mg", "4c", 0, 0.1471, 0.25], ["Ag", "4c", 0, 0.5494, 0.25], ["Ag", "4c", 0, 0.7498, 0.25], ["Ag", "4c", 0, 0.9526, 0.25], ["Sn", "4c", 0, 0.3501, 0.25]]}}, "notes_on_the_results": {"notes": ["The relaxed crystal is itself among the listed phases, one from Alexandria.", "No lower state came from starting with parallel or opposed spins."]}, "run_times": {"relaxation_and_ground_state": ["The learned potential PET-MAD, first guess at the structure, which DFT may not use (10 atoms): 11 s on 4 vCPUs (AMD EPYC).", "r²SCAN single point, 7 runs: from 6 s (10 atoms, 160 k-points, light settings) to 52 s (20 atoms, 80 k-points, spin-polarised, light settings) on 4 vCPUs, summing to 2.6 min.", "r²SCAN single point, 5 runs (spin-polarised, light settings): from 5 s (10 atoms, 160 k-points) to 41 s (20 atoms, 144 k-points) on 16 vCPUs, summing to 85 s.", "r²SCAN relaxation (10 atoms, 200 k-points, 7 steps): 16 s on 16 vCPUs (AMD EPYC).", "r²SCAN single point with band energies (10 atoms, 270 k-points, bands at 238 k-points): 41 s on 4 vCPUs (Intel Xeon Platinum 8488C).", "r²SCAN single point with density of states (10 atoms, 100 k-points, 800-point k-mesh for the density of states): 29 s on 4 vCPUs (AMD EPYC 7R13).", "r²SCAN+SOC single point with density of states (10 atoms, 100 k-points, 800-point k-mesh for the density of states): 21 s on 16 vCPUs (AMD EPYC).", "Together these used 48 vCPU-minutes."]}}